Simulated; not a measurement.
{"formula": "SrLaAlS4", "space_group": "P2_1/m", "property": "large polarons", "method": {"name": "r²SCAN, by Fröhlich's model and Feynman's solution of it, from the band masses, the Born charges and the vibrations at Γ", "program": "dft", "known_error": "In our tests on six simple semiconductors and halides, the electrons' coupling lay within 20% of the value that follows from measurements in five (listed by Devreese, arXiv:cond-mat/0004497) and was half of it in CuCl (whose measured phonon we took from memory), and holes, edges of d or f bands and compounds of Pb, Bi or Po weren't tested."}, "notes": ["The remaining notes are on the crystal's structure and ground state.", "The gap in r²SCAN is typically 20 to 30% too narrow, by our tests."], "caution": "Some of these results are doubtful; see the notes after them.", "structure": {"cell": {"a": 6.668, "b": 6.667, "c": 8.18, "beta": 107.58}, "sites": [["Sr", "2e", 0.2366, 0.25, 0.434], ["La", "2e", 0.2776, 0.25, 0.9466], ["Al", "2e", 0.7327, 0.25, 0.8066], ["S", "2e", 0.9214, 0.25, 0.0832], ["S", "2e", 0.9314, 0.25, 0.6327], ["S", "4f", 0.4969, 0.0035, 0.246]], "relaxed_in": "r²SCAN", "starting_structure": "a calculated one from the Alexandria database"}, "values": {"electron_frohlich_coupling": null, "electron_polaron_binding_meV": null, "electron_polaron_mass_m_e": null, "hole_frohlich_coupling": null, "hole_polaron_binding_meV": null, "hole_polaron_mass_m_e": null, "mean_longitudinal_polar_phonon_meV": null}, "ground_state": {"method": "r²SCAN", "program": "dft", "energy_above_hull_meV_per_atom": 28, "magnetic_order": "none"}, "notes_on_the_results": {"notes": ["A vibration at Γ is imaginary, at 58i cm⁻¹, so the crystal would distort. That vibration's kinetic energy is 79% S and 16% La. The model can't be solved with that vibration. ε∞, which doesn't depend on the vibrations, is 5.01."]}, "run_times": {"this_property": ["r²SCAN DFPT Γ-point phonons, permittivity and Born charges with their ground state (14 atoms, 48 k-points, further k-points of its own for the field's response): 80 s on 16 vCPUs (Intel Xeon).", "r²SCAN single point with band energies, 2 runs (14 atoms, 24 k-points, bands at 105 k-points): 8 to 11 s each on 16 vCPUs (Intel Xeon).", "Together these used 26 vCPU-minutes."]}}